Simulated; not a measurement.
{"formula": "NpRh3H", "space_group": "Pm-3m", "property": "optical response and colour of a metal", "method": {"name": "r²SCAN", "program": "dft", "known_error": "In our tests on 21 metals, its reflectance near 633 nm missed the measured one by 4 percentage points in the median, but by 19 to 28 in copper, TiN and AuAl₂, and in an earlier test by 38 in VN."}, "notes": ["The spectrum is that of independent particles, without local fields or spin–orbit coupling. The free electrons' damping isn't calculated, but taken as 0.1 eV. The transitions between bands are smeared by 0.1 eV, and their lifetimes, which would smooth peaks and dips, are left out.", "A reflectance is a flat surface's at normal incidence, and the colour is that of its mirror reflection in daylight. They and ε are means over polarisations. The film is free-standing and has that mean ε, and the sunlight is AM1.5G. The sphere is far smaller than the wavelength, and a value for a range is a mean over photon energy. The dip is the lowest clear local minimum from 390 to 750 nm, and its place is only rough.", "The lowest plasmon is taken as the first energy at which ε₁ rises through zero with an ε₂ under 2, or under 5 if that zero is sharp. The strongest peak of energy loss can lie far higher. Over 8 eV ε₁ often grazes zero, so the plasmon can be many eV wide, and another zero could have counted. Its energy hasn't been tested against measurement.", "The remaining notes are on the crystal's structure and ground state.", "A partly filled 5f shell has several states in r²SCAN, and a calculation can end in one that is up to 0.1 eV per atom above the lowest, with another gap and another ranking of the magnetic orders. In our tests, r²SCAN's volumes for metals with moments on uranium, plutonium or americium ran from 6% too small to 15% too large.", "The ground state's moments on neptunium are the spins alone, without the orbital moments that spin–orbit coupling brings. The real moments on neptunium, and their order, may be quite different, and in many such metals they vanish.", "DFT can miss strong correlation in the 5f bands of neptunium, so the real states at the Fermi level may be quite different.", "r²SCAN can give a metal moments that are too large, or that the real one lacks, and can choose the wrong order."], "caution": "Some of these results are doubtful; see the notes after them.", "values": {"unscreened_plasma_energy_of_free_electrons_eV": 4.87, "lowest_plasmon_eV": 11.46, "interband_onset_eV": null, "reflectance_percent": {"450 nm": 42, "550 nm": 43, "633 nm": 49, "650 nm": 50}, "permittivity_at_633_nm": {"ε1": 1.4, "ε2": 17}, "dip_in_reflectance": {"wavelength_nm": 480, "reflectance_percent": 37}, "interband_ε2": {"0.5 eV": 63, "0.75 eV": 41, "1 eV": 36, "1.25 eV": 21, "1.5 eV": 19, "2 eV": 16, "3 eV": 22, "5 eV": 14}, "colour_CIELAB": {"L*": 72, "a*": 7, "b*": 2, "C*": 7}, "sunlight_absorbed_by_an_opaque_piece_percent": 45, "daylight_through_a_10_nm_film_percent": 32, "width_of_hyperbolic_range_eV": null, "absorption_of_a_small_sphere_in_water_um2_per_um3": {"400 to 700 nm": 11, "700 to 1350 nm": 5.9}, "mean_interband_ε2_from_800_to_2500_nm": 34}, "structure": {"cell": {"a": 4.07}, "sites": [["Np", "1a", 0, 0, 0], ["Rh", "3c", 0, 0.5, 0.5], ["H", "1b", 0.5, 0.5, 0.5]], "relaxed_in": "r²SCAN", "starting_structure": "a calculated one from the Alexandria database"}, "ground_state": {"method": "r²SCAN", "program": "dft", "energy_above_hull_meV_per_atom": 0, "magnetic_order": "antiferromagnetic", "kind_of_order_is_decided_in_this_method": false}, "notes_on_the_results": {"notes": ["The free electrons' plasma energy is 4.87 eV (4.9 along c, 4.9 along b and 4.8 along a). The mean ε₁ first rises through zero at 1.46 eV, but with an ε₂ of 20 that is too damped to count as a plasmon. The lowest zero that is sharp, or has little loss, is the plasmon at 11.46 eV.", "Up to 8 eV, the mean ε₂ of the transitions between bands has local peaks of 23 at 3.8 eV and 16 at 5.2 eV. It is already over 1 at 0.3 eV, the lowest energy that is looked at, so no onset is given. A clear window, in which it stays under 1 just above the plasmon, is looked for only where the plasmon lies under 5 eV.", "Between 0.5 and 5 eV, a small sphere of it in water absorbs with its most prominent peak at 4.74 eV, where its cross-section for each volume is 46 μm² per μm³ and ε is −2.4 + 11i for the polarisation that absorbs most. The sphere's plasmon needs ε₁ near −3.5 and a small ε₂.", "From 1.73 eV to 1.89 eV, ε₁ is negative for one polarisation and positive for another, and that is the widest of several such stretches. But to count as hyperbolic it has to be larger in size than ε₂ in both, and no such range is 0.05 eV wide. Within that stretch it comes nearest at 1.84 eV, where ε is −1.1 + 18i along b and 1.0 + 19i along a.", "These are the figures of the magnetic order that is given, and can change much with that order. The plasma energy and colour can be far off if the moments are false. Correlation, which makes the electrons of a narrow f band heavier, is left out, so the real plasma energies are probably lower. Its magnetic order, with its orbitals, has less symmetry than the structure, and so adds to any difference between polarisations. Domains, or warmth, would average that part out. r²SCAN misplaces the f levels of Np, so the transitions from or to them are unreliable.", "The order of its spins splits polarisations that the structure makes alike, so its contrast between polarisations and any hyperbolic range may owe something to that order, and aren't given as values.", "The remaining notes are on the crystal's structure and ground state.", "In its magnetic order, a distortion strains the crystal by up to 0.2%, which is averaged out in the structure that is given.", "Its orders lie further apart than couplings of spins could put them, mostly by their fillings of the 5f orbitals, so the order is in doubt."]}, "run_times": {"this_property": ["r²SCAN single point with independent-particle optics (10 atoms, 648 k-points, 97 empty bands, k·p interpolation between the k-points, spin-polarised): 51 min on 16 vCPUs (Intel Xeon)."]}}